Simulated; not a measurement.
{"material": "amorphous SiO₂/largely crystalline HfO₂ with an oxide layer of 50% Hg and 50% Sn", "family": "dipole layers between amorphous silica and largely crystalline hafnia", "design": {"dopant": "Hg", "codopant": "Sn", "share": 50}, "added_cations_1e14_per_cm2": {"Hg": 3.63, "Sn": 3.63}, "method": "Learned potentials made this structure. NEP89 quenched the two films, and PET-MAD relaxed them, and then, with every mass set to 25 u, melted the middle of the stack at 5000 K, held it at 3200 K for 4.5 ps, cooled it to 1400 K in 9 ps and then to 100 K, and relaxed it. r²SCAN at 500 eV (PAW, Γ point, dipole correction) then relaxed it for up to 12 steps, towards 0.12 eV/Å. Atoms tagged 0 stayed where the potentials put them, and those tagged 2 moved as one body. The undoped stacks' and crystalline oxides' values were calculated beforehand in the DFT code, with the same PAW files. A threshold shift is the vacuum step of a blank, which is the same stack with a layer of HfO₂, less this stack's.", "check_against_measurements": "This method missed its check: for six elements, differences between mean shifts were 0.32 V off, where 0.25 was allowed and predicting no change gives 0.44. That supports a large change's direction, and not its size. The other quantities are unchecked. No measured shift was compared for Hg. No measured shift was compared for Sn.", "limits": "There is no silicon channel, gate metal or fixed charge, and the layer was put at the interface by hand. The potentials have no explicit long-range electrostatics. PET-MAD's energies favour large dipoles more than r²SCAN's do, so it probably exaggerates differences between layers. The slab's free faces can set its gap. The melt's height is fixed by an assumed volume for each oxide, which the added thickness mostly repeats.", "note": "This is one small glass. Its step scatters from glass to glass by 0.6 to 1.2 V, depending on the layer, so only the mean of many is a prediction. A state's shares are as the DFT code divides it among the atoms, and another division would give other shares.", "zero_of_the_shifts": "The blank only adds HfO₂ to HfO₂, which should shift nothing, yet its vacuum step lies 0.26 ± 0.05 V from that of the stack with no layer, for an unknown cause. So the zero of these shifts is unsure by about that much, and those from the blank were mostly more negative than the measured ones.", "threshold_shift_of_all_cells_V": {"mean": -0.387, "standard_error": 0.074, "cells": 104, "mean_from_the_stack_with_no_layer": -0.126}, "r2SCAN": {"vacuum_step_hafnia_less_silica_eV": -0.539, "slab_gap_eV": 2.192, "highest_filled_state_shares": {"Si": 0.0, "O": 0.95, "Hf": 0.05, "Hg": 0.0, "Sn": 0.0}, "lowest_empty_state_shares": {"Si": 0.02, "O": 0.56, "Hf": 0.02, "Hg": 0.19, "Sn": 0.21}, "threshold_shift_V": -0.423, "largest_force_left_eV_per_angstrom": 0.093, "dopants": {"Hg": {"effective_coordination_number": 2.75, "oxygen_bond_angstrom": 2.123, "share_of_its_oxygens_on_Si": 0.2, "share_of_its_oxygens_on_Hf": 0.6}, "Sn": {"effective_coordination_number": 4.6, "oxygen_bond_angstrom": 2.014, "share_of_its_oxygens_on_Si": 0.33, "share_of_its_oxygens_on_Hf": 0.4}}, "Si_O_Si_bridges": 45, "oxygens_on_one_Si": 6, "O_O_bonds": 0}, "structure_from_the_learned_potentials": {"cell_angstrom": [10.5, 10.5, 29.0], "elements": "Si O Si O O Si Si O Si O O O O Si O Si O O O O Si O Si O O Si Si Si O O O O Si O O Si O O O Si O O O Si O Si O O O O O O O Si Si O O O O O O O Si Si Si O Si O O Si O O Hf Hf Hf Hf Hf O O O Hf Hf O Hf Hf O O O O O O Hf O O O O O O Hf Hf O Hf O O O O O O Hf O O O Hf O Hf O Hf Hf O O O O O Hf O Hf O O O O O Hf Hf O Hf Hf O O O O O O O O O O O O Hg Sn O O O O Sn O O Hg Sn O O Hg Hg Sn", "tags": "11110010100100000000010111100001010100101010001010110011000111111111001122212222211122112112121211111212111212122212112122121212122112212111212211111111111111111111", "positions_angstrom": [[7.022, 4.777, 8.953], [2.845, 1.39, 12.018], [2.554, 0.505, 13.342], [1.422, 9.896, 12.905], [0.617, 8.298, 5.662], [5.634, 7.336, 8.343], [5.322, 4.029, 11.31], [6.863, 6.361, 8.793], [10.487, 9.864, 12.126], [8.092, 10.269, 7.739], [0.619, 5.64, 5.798], [4.966, 7.988, 9.637], [3.835, 1.949, 5.172], [0.667, 4.243, 6.628], [4.625, 6.351, 7.517], [8.202, 0.136, 6.144], [4.425, 3.103, 7.414], [7.179, 9.641, 5.332], [0.771, 4.534, 8.227], [8.822, 2.155, 8.373], [4.677, 1.736, 8.252], [5.696, 4.177, 9.71], [8.435, 2.931, 7.006], [2.455, 8.934, 9.56], [5.199, 2.409, 11.616], [2.805, 5.999, 11.511], [4.134, 1.256, 11.078], [1.352, 7.004, 6.258], [7.817, 1.752, 6.021], [5.42, 7.312, 5.171], [9.778, 3.491, 6.306], [0.157, 9.719, 10.511], [3.579, 0.453, 5.815], [8.312, 2.78, 11.741], [2.006, 3.444, 6.196], [3.777, 8.689, 10.472], [9.753, 10.49, 5.664], [1.272, 7.04, 7.892], [3.376, 7.536, 11.578], [5.799, 8.831, 5.737], [4.4, 10.12, 11.006], [2.869, 7.014, 5.71], [3.867, 10.338, 13.969], [7.788, 0.97, 8.787], [6.238, 1.427, 8.576], [0.658, 9.84, 6.16], [8.283, 4.619, 9.95], [2.009, 0.063, 5.606], [0.193, 7.329, 9.796], [0.725, 9.852, 7.769], [7.984, 0.58, 10.358], [1.852, 1.647, 14.313], [3.978, 0.544, 7.393], [3.627, 3.347, 6.018], [0.148, 5.298, 13.166], [9.917, 0.977, 12.278], [5.976, 8.555, 7.33], [4.214, 4.76, 5.419], [7.401, 4.099, 7.529], [1.538, 5.916, 12.524], [9.394, 9.047, 12.965], [3.804, 1.784, 9.598], [8.164, 4.361, 11.543], [0.982, 5.999, 9.079], [8.274, 1.195, 11.834], [4.007, 4.901, 11.739], [0.846, 8.875, 9.26], [9.346, 5.232, 12.185], [4.566, 9.791, 5.254], [4.319, 6.324, 5.914], [3.856, 2.703, 17.998], [2.213, 5.626, 10.038], [6.833, 4.412, 22.297], [9.42, 2.659, 23.396], [4.17, 9.662, 23.389], [2.586, 4.426, 18.507], [9.422, 9.659, 23.393], [8.273, 0.913, 23.821], [5.424, 6.16, 21.813], [2.702, 6.161, 22.008], [1.586, 4.412, 22.3], [5.154, 6.167, 19.676], [3.741, 6.165, 18.182], [10.364, 2.649, 19.683], [9.419, 6.158, 23.395], [5.464, 4.415, 23.772], [6.548, 6.253, 18.243], [1.32, 4.465, 20.163], [0.213, 7.914, 23.762], [4.061, 7.943, 19.936], [0.602, 3.807, 13.566], [1.586, 7.912, 22.292], [2.632, 0.899, 16.535], [8.272, 4.412, 23.824], [3.927, 9.526, 17.996], [0.213, 4.408, 23.77], [9.096, 9.582, 18.059], [1.268, 0.901, 20.21], [2.583, 7.867, 18.464], [2.533, 0.926, 18.561], [1.345, 2.644, 18.34], [6.835, 7.907, 22.294], [6.598, 9.592, 18.23], [2.699, 2.664, 22.012], [6.618, 0.966, 20.045], [1.379, 9.697, 18.327], [6.516, 2.584, 17.904], [0.175, 2.654, 21.814], [5.26, 2.648, 19.589], [7.954, 6.158, 22.002], [6.59, 7.928, 20.182], [5.42, 2.67, 21.813], [6.836, 0.912, 22.294], [2.699, 9.663, 22.0], [10.415, 9.653, 19.704], [5.462, 0.914, 23.761], [7.878, 0.806, 18.329], [5.226, 9.637, 19.678], [8.273, 7.905, 23.821], [9.303, 4.431, 19.884], [7.948, 2.664, 22.007], [3.023, 7.916, 23.819], [9.284, 0.87, 19.851], [4.17, 2.664, 23.398], [1.316, 7.859, 20.123], [1.584, 0.912, 22.294], [9.031, 6.213, 18.073], [3.023, 0.91, 23.82], [1.26, 6.12, 18.172], [0.172, 9.663, 21.808], [5.464, 7.912, 23.765], [7.848, 7.918, 18.545], [7.863, 4.471, 18.393], [3.022, 4.415, 23.829], [4.171, 6.162, 23.398], [10.415, 6.155, 19.688], [5.422, 9.658, 21.805], [7.413, 0.539, 13.028], [8.587, 2.795, 14.497], [6.6, 4.322, 20.042], [0.178, 6.157, 21.815], [9.274, 7.904, 19.987], [0.213, 0.907, 23.768], [7.946, 9.659, 22.012], [9.993, 0.33, 15.126], [7.537, 8.373, 15.437], [10.175, 6.21, 14.417], [5.144, 2.702, 15.032], [4.183, 9.663, 15.9], [3.392, 2.585, 15.896], [7.444, 0.698, 16.098], [6.638, 4.675, 12.07], [4.091, 0.904, 19.852], [4.087, 4.351, 19.907], [10.363, 2.098, 14.128], [8.978, 2.656, 18.093], [7.479, 4.5, 16.297], [7.855, 6.334, 15.392], [8.234, 9.953, 14.515], [2.512, 4.275, 16.344], [2.214, 8.022, 16.337], [1.264, 6.011, 15.792], [0.868, 9.445, 15.789], [7.006, 2.63, 15.733]]}, "structure_after_r2SCAN": {"cell_angstrom": [10.5, 10.5, 29.0], "elements": "Si O Si O O Si Si O Si O O O O Si O Si O O O O Si O Si O O Si Si Si O O O O Si O O Si O O O Si O O O Si O Si O O O O O O O Si Si O O O O O O O Si Si Si O Si O O Si O O Hf Hf Hf Hf Hf O O O Hf Hf O Hf Hf O O O O O O Hf O O O O O O Hf Hf O Hf O O O O O O Hf O O O Hf O Hf O Hf Hf O O O O O Hf O Hf O O O O O Hf Hf O Hf Hf O O O O O O O O O O O O Hg Sn O O O O Sn O O Hg Sn O O Hg Hg Sn", "tags": "11110010100100000000010111100001010100101010001010110011000111111111001122212222211122112112121211111212111212122212112122121212122112212111212211111111111111111111", "positions_angstrom": [[7.039, 4.777, 8.961], [2.868, 1.335, 11.999], [2.599, 0.376, 13.278], [1.469, 9.794, 12.791], [0.617, 8.298, 5.662], [5.634, 7.336, 8.343], [5.36, 3.989, 11.307], [6.863, 6.361, 8.793], [10.518, 9.779, 12.052], [8.092, 10.269, 7.739], [0.619, 5.64, 5.798], [4.976, 7.962, 9.643], [3.835, 1.949, 5.172], [0.667, 4.243, 6.628], [4.625, 6.351, 7.517], [8.202, 0.136, 6.144], [4.425, 3.103, 7.414], [7.179, 9.641, 5.332], [0.771, 4.534, 8.227], [8.822, 2.155, 8.373], [4.677, 1.736, 8.252], [5.722, 4.157, 9.71], [8.435, 2.931, 7.006], [2.473, 8.894, 9.539], [5.225, 2.37, 11.6], [2.848, 5.955, 11.482], [4.152, 1.228, 11.058], [1.352, 7.004, 6.258], [7.817, 1.752, 6.021], [5.42, 7.312, 5.171], [9.778, 3.491, 6.306], [0.155, 9.678, 10.439], [3.579, 0.453, 5.815], [8.332, 2.705, 11.718], [2.006, 3.444, 6.196], [3.783, 8.66, 10.469], [9.753, 10.49, 5.664], [1.272, 7.04, 7.892], [3.386, 7.502, 11.571], [5.799, 8.831, 5.737], [4.42, 10.097, 10.961], [2.869, 7.014, 5.71], [3.907, 10.171, 13.856], [7.788, 0.97, 8.787], [6.238, 1.427, 8.576], [0.658, 9.84, 6.16], [8.3, 4.597, 9.952], [2.009, 0.063, 5.606], [0.225, 7.276, 9.812], [0.725, 9.852, 7.769], [7.992, 0.537, 10.339], [1.92, 1.491, 14.289], [3.978, 0.544, 7.393], [3.627, 3.347, 6.018], [0.214, 5.166, 13.138], [9.953, 0.887, 12.238], [5.976, 8.555, 7.33], [4.214, 4.76, 5.419], [7.401, 4.099, 7.529], [1.578, 5.799, 12.47], [9.441, 8.925, 12.87], [3.803, 1.788, 9.594], [8.198, 4.288, 11.539], [1.018, 5.978, 9.082], [8.308, 1.119, 11.824], [4.055, 4.87, 11.73], [0.867, 8.828, 9.222], [9.386, 5.136, 12.193], [4.566, 9.791, 5.254], [4.319, 6.324, 5.914], [4.036, 2.487, 17.9], [2.286, 5.609, 9.99], [7.005, 4.181, 22.186], [9.592, 2.428, 23.285], [4.342, 9.43, 23.278], [2.773, 4.206, 18.422], [9.594, 9.428, 23.282], [8.445, 0.682, 23.71], [5.596, 5.929, 21.702], [2.874, 5.93, 21.897], [1.758, 4.181, 22.189], [5.333, 5.949, 19.572], [3.933, 5.938, 18.078], [10.542, 2.427, 19.572], [9.591, 5.927, 23.284], [5.636, 4.184, 23.661], [6.733, 6.034, 18.142], [1.49, 4.234, 20.049], [0.385, 7.683, 23.651], [4.224, 7.725, 19.829], [0.654, 3.655, 13.489], [1.758, 7.682, 22.181], [2.815, 0.676, 16.433], [8.444, 4.181, 23.713], [4.127, 9.264, 17.854], [0.385, 4.176, 23.659], [9.288, 9.363, 17.943], [1.438, 0.685, 20.093], [2.76, 7.635, 18.346], [2.703, 0.7, 18.461], [1.519, 2.42, 18.216], [7.007, 7.676, 22.183], [6.788, 9.37, 18.135], [2.871, 2.433, 21.901], [6.793, 0.749, 19.94], [1.568, 9.474, 18.225], [6.69, 2.355, 17.798], [0.347, 2.423, 21.703], [5.432, 2.422, 19.5], [8.126, 5.927, 21.891], [6.756, 7.698, 20.066], [5.592, 2.439, 21.701], [7.008, 0.681, 22.183], [2.871, 9.432, 21.889], [10.596, 9.427, 19.598], [5.634, 0.682, 23.65], [8.058, 0.579, 18.243], [5.401, 9.401, 19.567], [8.445, 7.674, 23.71], [9.476, 4.211, 19.78], [8.12, 2.433, 21.896], [3.195, 7.685, 23.708], [9.459, 0.646, 19.744], [4.342, 2.432, 23.287], [1.489, 7.628, 20.002], [1.756, 0.681, 22.183], [9.22, 5.989, 17.955], [3.195, 0.679, 23.708], [1.443, 5.886, 18.065], [0.344, 9.432, 21.697], [5.636, 7.681, 23.654], [8.036, 7.698, 18.442], [8.045, 4.257, 18.301], [3.194, 4.184, 23.718], [4.343, 5.932, 23.287], [10.589, 5.932, 19.586], [5.594, 9.427, 21.694], [7.473, 0.407, 12.999], [8.68, 2.612, 14.456], [6.774, 4.091, 19.93], [0.35, 5.926, 21.704], [9.446, 7.681, 19.877], [0.385, 0.676, 23.657], [8.118, 9.428, 21.901], [10.113, 0.131, 15.05], [7.729, 8.169, 15.373], [10.294, 6.067, 14.414], [5.275, 2.482, 14.945], [4.282, 9.43, 15.756], [3.542, 2.378, 15.833], [7.556, 0.478, 16.011], [6.678, 4.607, 12.076], [4.265, 0.665, 19.732], [4.261, 4.124, 19.817], [10.456, 1.942, 14.112], [9.16, 2.438, 17.98], [7.592, 4.3, 16.216], [7.903, 6.139, 15.361], [8.333, 9.779, 14.448], [2.714, 4.088, 16.252], [2.34, 7.804, 16.225], [1.379, 5.731, 15.737], [0.966, 9.213, 15.715], [7.114, 2.417, 15.684]]}, "run_times": ["melt and quench of 2 cells with the learned potential PET-MAD, 64 runs (164 atoms): 2,399 to 5,592 s each on 4 vCPUs (AMD EPYC, Intel Xeon).", "r²SCAN relaxation, 123 runs (164 atoms): 128 to 1,615 s each on 16 vCPUs (AMD EPYC, Intel Xeon).", "HSE06 single point, 4 runs (164 atoms): 412 to 1,012 s each on 16 vCPUs (AMD EPYC, Intel Xeon)."]}